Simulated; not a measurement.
{"material": "amorphous SiO₂/largely crystalline HfO₂ with an oxide layer of 75% Ba and 25% Sr", "family": "dipole layers between amorphous silica and largely crystalline hafnia", "design": {"dopant": "Sr", "codopant": "Ba", "share": 75}, "added_cations_1e14_per_cm2": {"Ba": 5.44, "Sr": 1.81}, "method": "Learned potentials made this structure. NEP89 quenched the two films, and PET-MAD relaxed them, and then, with every mass set to 25 u, melted the middle of the stack at 5000 K, held it at 3200 K for 4.5 ps, cooled it to 1400 K in 9 ps and then to 100 K, and relaxed it. r²SCAN at 500 eV (PAW, Γ point, dipole correction) then relaxed it for up to 12 steps, towards 0.12 eV/Å. Atoms tagged 0 stayed where the potentials put them, and those tagged 2 moved as one body. The undoped stacks' and crystalline oxides' values were calculated beforehand in the DFT code, with the same PAW files. A threshold shift is the vacuum step of a blank, which is the same stack with a layer of HfO₂, less this stack's.", "check_against_measurements": "This method missed its check: for six elements, differences between mean shifts were 0.32 V off, where 0.25 was allowed and predicting no change gives 0.44. That supports a large change's direction, and not its size. The other quantities are unchecked. No measured shift was compared for Ba. Measured with Sr alone, in other stacks: the most negative of five caps of unknown dose (Kirsch et al., Applied Physics Letters, 2008), whose shifts were 0.25 to 0.6 V in size (Sivasubramani et al., VLSI Symposium 2007).", "limits": "There is no silicon channel, gate metal or fixed charge, and the layer was put at the interface by hand. The potentials have no explicit long-range electrostatics. PET-MAD's energies favour large dipoles more than r²SCAN's do, so it probably exaggerates differences between layers. The slab's free faces can set its gap. The melt's height is fixed by an assumed volume for each oxide, which the added thickness mostly repeats.", "note": "This is one small glass. Its step scatters from glass to glass by 0.6 to 1.2 V, depending on the layer, so only the mean of many is a prediction. A state's shares are as the DFT code divides it among the atoms, and another division would give other shares.", "zero_of_the_shifts": "The blank only adds HfO₂ to HfO₂, which should shift nothing, yet its vacuum step lies 0.26 ± 0.05 V from that of the stack with no layer, for an unknown cause. So the zero of these shifts is unsure by about that much, and those from the blank were mostly more negative than the measured ones.", "threshold_shift_of_all_cells_V": {"mean": -1.369, "standard_error": 0.078, "cells": 128, "mean_from_the_stack_with_no_layer": -1.104}, "r2SCAN": {"vacuum_step_hafnia_less_silica_eV": -0.231, "slab_gap_eV": 3.77, "highest_filled_state_shares": {"O": 0.94, "Si": 0.0, "Hf": 0.03, "Ba": 0.02, "Sr": 0.0}, "lowest_empty_state_shares": {"O": 0.48, "Si": 0.02, "Hf": 0.32, "Ba": 0.07, "Sr": 0.11}, "threshold_shift_V": -1.318, "largest_force_left_eV_per_angstrom": 0.085, "dopants": {"Ba": {"effective_coordination_number": 5.3, "oxygen_bond_angstrom": 2.695, "share_of_its_oxygens_on_Si": 0.56, "share_of_its_oxygens_on_Hf": 0.48}, "Sr": {"effective_coordination_number": 4.92, "oxygen_bond_angstrom": 2.524, "share_of_its_oxygens_on_Si": 0.18, "share_of_its_oxygens_on_Hf": 0.82}}, "Si_O_Si_bridges": 44, "oxygens_on_one_Si": 8, "O_O_bonds": 0}, "structure_from_the_learned_potentials": {"cell_angstrom": [10.5, 10.5, 30.0], "elements": "O O Si O O O O O O O Si O O O Si Si O O Si Si O O Si Si O O Si O Si Si O Si Si Si Si Si O Si Si O Si O Si O O O O O Si O O O O O O Si O O O O O O O Si O O Si O O O O O Hf O O Hf O O O O O Hf Hf Hf O Hf O O O O Hf O O O Hf O O Hf Hf O O O O O O O Hf O O O Hf Hf Hf O O O O O O O O Hf O O O Hf Hf Hf O Hf O Hf O O Hf O O O O Hf Hf Hf O O Ba O O Ba Ba O O O Ba O Ba O Ba Sr Sr O", "tags": "0101110100101101000010010111110001110000000001010000111101111101111110002112122122111122222122111122112112122111211221212211211212222112112212211111111111111111", "positions_angstrom": [[8.918, 8.432, 8.566], [3.173, 10.184, 12.434], [9.775, 1.052, 7.333], [7.983, 10.118, 10.329], [9.902, 8.085, 10.916], [5.479, 0.242, 11.168], [4.837, 8.443, 8.164], [0.44, 6.666, 12.876], [6.283, 1.078, 8.78], [0.777, 1.049, 6.745], [6.67, 7.872, 12.225], [5.702, 6.305, 5.736], [0.685, 0.366, 11.304], [4.532, 6.542, 10.064], [7.134, 6.383, 6.608], [1.59, 0.186, 12.69], [3.78, 4.45, 5.481], [2.109, 9.531, 5.62], [1.842, 8.138, 6.462], [5.511, 2.351, 8.135], [7.46, 8.96, 13.073], [2.535, 3.349, 7.435], [4.111, 5.93, 6.132], [9.267, 4.148, 10.62], [6.579, 3.515, 7.912], [0.987, 9.63, 13.709], [0.348, 1.517, 10.203], [3.555, 5.472, 12.208], [0.163, 5.457, 13.961], [8.54, 8.598, 10.118], [4.159, 5.885, 7.756], [8.142, 3.76, 7.634], [2.794, 3.078, 9.004], [1.759, 2.919, 14.314], [3.169, 5.828, 10.715], [0.368, 6.801, 11.216], [8.94, 2.442, 7.033], [2.239, 0.499, 6.318], [9.228, 8.556, 6.976], [8.087, 7.658, 6.206], [5.133, 6.892, 8.599], [8.111, 5.044, 6.609], [3.501, 2.99, 6.17], [4.367, 2.756, 9.203], [4.866, 2.257, 6.66], [10.105, 2.78, 10.908], [2.849, 6.98, 5.813], [8.156, 4.487, 11.747], [3.508, 9.333, 8.494], [3.264, 0.193, 7.6], [6.653, 6.576, 8.15], [2.259, 8.384, 8.031], [7.306, 7.693, 10.715], [1.905, 6.92, 10.703], [0.869, 4.103, 13.521], [4.321, 9.672, 11.423], [0.204, 7.961, 6.518], [2.682, 4.468, 9.892], [7.223, 2.001, 11.252], [6.768, 6.399, 12.973], [5.056, 8.357, 12.095], [1.779, 1.712, 13.191], [8.663, 4.085, 9.145], [6.82, 0.786, 10.336], [3.473, 9.532, 10.065], [10.269, 5.428, 10.642], [7.629, 5.002, 13.189], [1.804, 1.989, 9.626], [0.889, 2.511, 15.592], [9.102, 10.183, 6.724], [2.8, 1.732, 5.388], [9.939, 0.973, 8.952], [10.258, 8.093, 24.186], [8.455, 8.236, 17.137], [1.95, 8.442, 20.225], [6.758, 2.845, 24.188], [4.845, 3.851, 19.115], [1.511, 4.138, 24.56], [3.258, 1.37, 22.798], [4.958, 5.68, 20.974], [10.256, 9.344, 22.602], [3.258, 2.844, 24.186], [4.99, 10.382, 16.867], [3.353, 6.984, 20.537], [8.515, 10.241, 20.91], [8.47, 6.916, 18.532], [8.508, 1.699, 24.612], [3.258, 6.621, 22.8], [6.759, 6.62, 22.8], [8.506, 9.388, 24.56], [8.508, 5.508, 23.087], [9.903, 7.388, 19.985], [10.259, 6.622, 22.796], [1.507, 1.697, 24.61], [6.582, 9.35, 20.443], [6.456, 10.385, 18.687], [4.626, 8.495, 20.357], [10.424, 5.331, 20.242], [3.258, 8.094, 24.187], [5.008, 1.698, 24.612], [1.763, 5.564, 21.022], [2.4, 3.853, 17.608], [10.258, 1.371, 22.799], [3.321, 6.248, 16.078], [8.514, 5.137, 20.822], [5.009, 6.948, 24.612], [6.552, 4.668, 20.106], [6.757, 9.343, 22.603], [10.257, 4.095, 22.606], [8.536, 1.82, 17.858], [8.392, 10.443, 17.296], [10.471, 9.28, 20.376], [6.759, 8.093, 24.187], [0.687, 3.545, 19.733], [2.891, 6.03, 18.864], [5.004, 4.138, 24.561], [8.505, 4.14, 24.562], [3.314, 1.923, 19.875], [6.758, 1.371, 22.8], [5.108, 0.392, 20.933], [8.51, 6.947, 24.612], [5.008, 0.257, 23.087], [10.136, 10.122, 18.627], [1.326, 0.27, 20.963], [3.258, 4.094, 22.602], [3.197, 10.174, 20.304], [5.314, 1.818, 19.287], [1.507, 0.258, 23.085], [3.569, 10.227, 18.397], [5.008, 5.508, 23.088], [5.007, 9.388, 24.56], [8.507, 0.259, 23.087], [6.758, 4.093, 22.604], [6.78, 10.393, 15.943], [2.738, 3.805, 19.583], [1.506, 9.388, 24.558], [3.599, 9.867, 15.641], [6.917, 2.72, 20.098], [3.258, 9.342, 22.603], [10.258, 2.844, 24.188], [1.867, 5.669, 17.146], [1.507, 5.508, 23.088], [1.507, 6.948, 24.612], [7.303, 5.256, 18.287], [3.099, 7.754, 14.057], [0.584, 5.983, 15.426], [7.163, 7.616, 19.805], [9.27, 3.696, 16.582], [9.372, 8.314, 14.663], [10.283, 5.644, 18.195], [3.29, 3.335, 14.516], [9.008, 5.344, 14.069], [7.832, 0.941, 13.697], [9.532, 0.11, 15.72], [4.942, 4.208, 16.314], [6.779, 3.912, 13.994], [4.641, 3.209, 12.297], [9.335, 1.962, 20.114], [1.424, 0.359, 16.568], [5.032, 1.804, 17.275]]}, "structure_after_r2SCAN": {"cell_angstrom": [10.5, 10.5, 30.0], "elements": "O O Si O O O O O O O Si O O O Si Si O O Si Si O O Si Si O O Si O Si Si O Si Si Si Si Si O Si Si O Si O Si O O O O O Si O O O O O O Si O O O O O O O Si O O Si O O O O O Hf O O Hf O O O O O Hf Hf Hf O Hf O O O O Hf O O O Hf O O Hf Hf O O O O O O O Hf O O O Hf Hf Hf O O O O O O O O Hf O O O Hf Hf Hf O Hf O Hf O O Hf O O O O Hf Hf Hf O O Ba O O Ba Ba O O O Ba O Ba O Ba Sr Sr O", "tags": "0101110100101101000010010111110001110000000001010000111101111101111110002112122122111122222122111122112112122111211221212211211212222112112212211111111111111111", "positions_angstrom": [[8.918, 8.432, 8.566], [3.175, 10.243, 12.413], [9.775, 1.052, 7.333], [7.992, 10.156, 10.307], [9.894, 8.105, 10.901], [5.5, 0.312, 11.187], [4.837, 8.443, 8.164], [0.425, 6.641, 12.786], [6.283, 1.078, 8.78], [0.777, 1.049, 6.745], [6.66, 7.948, 12.19], [5.702, 6.305, 5.736], [0.688, 0.393, 11.301], [4.534, 6.537, 10.058], [7.134, 6.383, 6.608], [1.618, 0.303, 12.679], [3.78, 4.45, 5.481], [2.109, 9.531, 5.62], [1.842, 8.138, 6.462], [5.511, 2.351, 8.135], [7.434, 9.072, 12.995], [2.535, 3.349, 7.435], [4.111, 5.93, 6.132], [9.3, 4.182, 10.6], [6.579, 3.515, 7.912], [0.998, 9.811, 13.754], [0.35, 1.534, 10.196], [3.497, 5.515, 12.191], [0.118, 5.568, 13.988], [8.536, 8.631, 10.113], [4.159, 5.885, 7.756], [8.142, 3.76, 7.634], [2.794, 3.078, 9.004], [1.881, 2.935, 14.308], [3.149, 5.849, 10.689], [0.37, 6.815, 11.144], [8.94, 2.442, 7.033], [2.239, 0.499, 6.318], [9.228, 8.556, 6.976], [8.087, 7.658, 6.206], [5.133, 6.892, 8.599], [8.111, 5.044, 6.609], [3.501, 2.99, 6.17], [4.367, 2.756, 9.203], [4.866, 2.257, 6.66], [10.138, 2.817, 10.896], [2.849, 6.98, 5.813], [8.245, 4.581, 11.753], [3.508, 9.333, 8.494], [3.264, 0.193, 7.6], [6.653, 6.576, 8.15], [2.259, 8.384, 8.031], [7.285, 7.737, 10.677], [1.906, 6.96, 10.633], [0.791, 4.135, 13.809], [4.335, 9.742, 11.415], [0.204, 7.961, 6.518], [2.68, 4.476, 9.874], [7.251, 2.09, 11.161], [6.788, 6.484, 12.94], [5.046, 8.402, 12.048], [1.87, 1.869, 13.035], [8.663, 4.085, 9.145], [6.838, 0.826, 10.328], [3.497, 9.582, 10.053], [10.311, 5.452, 10.514], [7.637, 5.085, 13.171], [1.805, 1.985, 9.602], [1.189, 2.275, 15.574], [9.102, 10.183, 6.724], [2.8, 1.732, 5.388], [9.939, 0.973, 8.952], [9.912, 8.347, 24.045], [8.138, 8.449, 16.939], [1.624, 8.712, 20.069], [6.411, 3.099, 24.048], [4.476, 4.115, 18.982], [1.164, 4.392, 24.419], [2.912, 1.624, 22.658], [4.621, 5.949, 20.846], [9.91, 9.598, 22.462], [2.912, 3.097, 24.046], [4.838, 10.611, 16.754], [3.053, 7.3, 20.476], [8.196, 10.53, 20.758], [8.151, 7.152, 18.353], [8.162, 1.953, 24.472], [2.912, 6.874, 22.66], [6.413, 6.874, 22.659], [8.16, 9.642, 24.42], [8.162, 5.761, 22.947], [9.537, 7.643, 19.894], [9.913, 6.876, 22.656], [1.161, 1.951, 24.47], [6.271, 9.632, 20.298], [6.169, 10.62, 18.523], [4.315, 8.79, 20.241], [10.079, 5.635, 20.102], [2.912, 8.348, 24.047], [4.661, 1.951, 24.471], [1.434, 5.797, 20.861], [2.007, 4.225, 17.481], [9.911, 1.625, 22.659], [3.284, 6.457, 16.02], [8.168, 5.364, 20.673], [4.662, 7.201, 24.472], [6.2, 4.928, 19.971], [6.411, 9.597, 22.463], [9.911, 4.348, 22.465], [8.362, 2.02, 17.805], [8.189, 10.669, 17.18], [10.14, 9.526, 20.245], [6.413, 8.346, 24.046], [0.31, 3.822, 19.529], [2.701, 6.34, 18.797], [4.658, 4.392, 24.42], [8.158, 4.394, 24.422], [2.93, 2.226, 19.754], [6.412, 1.624, 22.66], [4.767, 0.683, 20.779], [8.164, 7.201, 24.472], [4.662, 0.511, 22.947], [9.876, 10.21, 18.435], [0.978, 0.533, 20.823], [2.911, 4.348, 22.462], [2.857, 10.465, 20.155], [4.927, 2.092, 19.134], [1.16, 0.512, 22.944], [3.303, 10.536, 18.266], [4.661, 5.762, 22.947], [4.661, 9.642, 24.42], [8.16, 0.513, 22.947], [6.411, 4.346, 22.464], [6.594, 10.727, 15.805], [2.382, 4.11, 19.482], [1.16, 9.642, 24.418], [3.539, 9.842, 15.551], [6.55, 2.981, 19.922], [2.912, 9.596, 22.462], [9.912, 3.098, 24.048], [1.759, 6.089, 17.074], [1.161, 5.762, 22.947], [1.16, 7.201, 24.472], [6.912, 5.551, 18.175], [3.049, 7.791, 13.942], [0.544, 6.344, 15.337], [6.877, 7.941, 19.619], [9.817, 3.585, 16.726], [9.292, 8.465, 14.583], [10.014, 5.982, 18.069], [3.376, 3.469, 14.415], [8.973, 5.439, 14.103], [7.731, 1.181, 13.691], [9.343, 0.321, 15.608], [4.941, 4.468, 16.258], [6.739, 3.976, 13.879], [4.66, 3.265, 12.242], [8.927, 2.322, 20.126], [1.334, 0.13, 16.419], [4.756, 2.049, 17.129]]}, "run_times": ["melt and quench of 2 cells with the learned potential PET-MAD, 64 runs (160 atoms): 3,698 to 8,943 s each on 4 vCPUs (AMD EPYC, Intel Xeon).", "r²SCAN relaxation, 128 runs (160 atoms): 133 to 767 s each on 16 vCPUs (AMD EPYC, Intel Xeon).", "HSE06 single point, 4 runs (160 atoms): 456 to 1,087 s each on 16 vCPUs (AMD EPYC, Intel Xeon)."]}